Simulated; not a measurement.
{"formula": "Ba2AuGe3", "space_group": "P-6m2", "property": "plasma frequency and Fermi velocity", "method": {"name": "r²SCAN", "program": "The DFT code and BoltzTraP2 26.3.1", "known_error": "In our tests on 28 metals, its plasma frequencies missed the measured ones by 13% in the median and were mostly too high, most of all in the magnets Fe and FeSn, at 1.7 and 2.6 times the measured."}, "notes": ["BoltzTraP2 interpolated the bands from 595 irreducible k-points. The sums over the Fermi surface are at 300 K, without spin–orbit coupling. The plasma frequency is Drude's, unscreened. All electrons are taken to have one mean free path λ, which isn't calculated. Correlations that make electrons heavier are left out.", "These are the figures of the magnetic order that is given, and can change much with that order."], "caution": "The crystal's structure or ground state is in some doubt; see the notes after the results.", "structure": {"cell": {"a": 4.461, "c": 9.887}, "sites": [["Ba", "2g", 0, 0, 0.2443], ["Au", "1c", "1/3", "2/3", 0], ["Ge", "1d", "1/3", "2/3", 0.5], ["Ge", "1e", "2/3", "1/3", 0], ["Ge", "1f", "2/3", "1/3", 0.5]], "relaxed_in": "r²SCAN", "starting_structure": "a guess, made by putting other elements into another crystal's structure, and relaxing or resizing it with learned potentials"}, "values": {"plasma_frequency_eV": 3.92, "rms_fermi_velocity_1e5_m_per_s": 4.5, "resistivity_times_mean_free_path_1e-16_ohm_m2": 17.6, "lowest_plasma_frequency_eV": 1.31, "highest_plasma_frequency_eV": 4.71, "resistivity_times_mean_free_path_along_best_axis_1e-16_ohm_m2": 12.9, "resistivity_times_mean_free_path_along_worst_axis_1e-16_ohm_m2": 63.3}, "ground_state": {"method": "r²SCAN", "program": "dft", "energy_above_hull_meV_per_atom": 105, "magnetic_order": "ferromagnetic", "kind_of_order_is_decided_in_this_method": false}, "notes_on_the_results": {"notes": ["The plasma frequency is 4.71 eV in the ab plane and 1.31 along c, with a root mean square of 3.92.", "The resistivity times λ is 12.9 × 10⁻¹⁶ Ω m² in the ab plane and 63.3 along c, with a harmonic mean of 17.6.", "The mean plasma frequency is 2.73 eV for the majority spin and 2.81 eV for the minority spin, which add in squares. In these sums the two spins have 0.39 and 0.43 states per eV and atom, with root-mean-square velocities of 4.55 and 4.45 × 10⁵ m/s. With one relaxation time, the current's spin polarisation is 3%, in favour of the minority spin.", "The remaining notes are on the crystal's structure and ground state.", "The crystal lies 105 meV per atom above another structure of this formula, one from OQMD in space group Fmmm.", "DFT often gives a metal weak moments that the real one lacks, so this one's may not be real.", "Spin–orbit coupling takes the ground state's density of states at the Fermi level from 0.78 to 0.62 per eV per atom. So large a change may come from a sharp peak, and is then unreliable."]}, "run_times": {"this_property": ["r²SCAN single point with band energies (6 atoms, 605 k-points, bands at 48 k-points, spin-polarised): 63 s on 4 vCPUs (Intel Xeon).", "r²SCAN single point with band energies, 6 runs (6 atoms, 605 k-points, spin-polarised): from 16 s (bands at 320 k-points) to 57 s (bands at 595 k-points) on 16 vCPUs, summing to 3.8 min.", "BoltzTraP2, band interpolation and Boltzmann transport, 4 runs (6 atoms, 6 bands): from 6 s (108 irreducible k-points) to 10 s (595 irreducible k-points) on 4 vCPUs (AMD EPYC), summing to 33 s.", "Together these used 68 vCPU-minutes."]}}